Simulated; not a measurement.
{"formula": "Hf2WMn3", "space_group": "R-3m", "property": "magnetic moments under pressure", "method": {"name": "r²SCAN, from cells of slightly less and more volume with the shape and atoms relaxed, at 0 K", "program": "dft", "known_error": "In our tests of r²SCAN on three strongly magnetic metals, the net moment's fall with pressure was within 12% of the measured one in two of them, but three times too small in YFe₂, and in 29 crystals whose d ln m/d ln V was 1 or more, another meta-GGA found no magnetic order in half, and typically differed by a factor of two in the rest."}, "notes": ["r²SCAN can give V, Cr or Mn moments that are too large, or that the real metal lacks, and may then make it far too soft. In one test, on ten metals in which a third or more of the atoms were of those elements and had at least 1 μB, three bulk moduli were 24 to 43% below the measured ones, and the rest within 18%.", "The values leave out spin–orbit coupling.", "The remaining notes are on the crystal's structure and ground state.", "r²SCAN can give a metal moments that are too large, or that the real one lacks, and can choose the wrong order."], "structure": {"cell": {"a": 5.169, "c": 12.072}, "sites": [["Hf", "6c", 0, 0, 0.3749], ["W", "3a", 0, 0, 0], ["Mn", "9d", 0.5, 0, 0.5]], "relaxed_in": "r²SCAN", "starting_structure": "a calculated one from the Alexandria database"}, "values": {"log_moment_slope_with_log_volume": 2.14, "hydrostatic_bulk_modulus_GPa": 169}, "ground_state": {"method": "r²SCAN", "program": "dft", "energy_above_hull_meV_per_atom": 70, "magnetic_order": "ferromagnetic"}, "notes_on_the_results": {"notes": ["With 2% less and more volume (steps of 0.02 in ln V), and the shape and atoms relaxed, in the same magnetic order, the pressure changes by +3.56 and −3.20 GPa, which is a bulk modulus of 169 GPa. Each 1% of volume changes a by 0.37% and c by 0.27%.", "The integral of the spin density's size, which is 1.47 μB per atom, changes by −4.15% when squeezed and by +4.39% when stretched, so d ln m/d ln V is 2.14. The net moment changes by −0.054 and +0.066 μB per formula unit."]}, "run_times": {"this_property": ["r²SCAN relaxation in a fixed cell, 5 runs (6 atoms, 1,024 k-points, spin-polarised): from 10 s (1 step) to 15 s (3 steps) on 16 vCPUs (AMD EPYC), summing to 61 s."]}}